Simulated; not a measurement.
{"subject": "A step of wet etching: the Si–O bond of Si(OSiH₃)(CH₃)₂–OSiH₃, attacked in water by HF₂⁻ with NH₄⁺, with 3 further water molecules", "context": "The cluster is a free molecule that stands for one site of a low-k organosilicate, with no lattice to hold it. The etchant is met in buffered HF. Clusters and etchants are crossed systematically, so this needn't be a workable etch, and one step's rate isn't a film's etch rate.", "cluster_smiles": "C[Si:1](C)(O[SiH3])[O:2][SiH3]", "etchant_smiles": "[F-:3].F.[NH4+]", "numbered_atoms": "1 is the centre, 2 leaves it, and 3 or an atom like it attacks. Protons on N, O, S and halogens are free to move, so the names are of the starting forms.", "total_charge": 0, "method": {"search": "A learned potential (OrbMol-v2), with a correction for the solvent that we fitted to DFT, searched at random for the complexes, intermediates and saddles, with protons passing directly or by way of the other molecules. It kept only paths on which the named etchant breaks the named bond, though a water may bind the centre too, and which leave the cluster's other bonds whole. So an attack by another of the molecules, on another bond or on a capping group may be faster. Most of that search ran on a quicker network that we taught to copy the potential, which then refined the lowest. All structures are closed shells, so no path by way of radicals, or of the solid's own electrons and holes, was searched.", "structures_and_vibrations": "B3LYP-D4 in PySCF, in a C-PCM continuum of water with SMD's radii (but at least 2 Å for metals), then converged the lowest candidates, followed each saddle downhill to both its ends by relaxations in short steps, and gave the vibrations, by differences of its forces. Its basis is def2-SVP on H to F, and def2-TZVP on heavier atoms without the main groups' f functions, with diffuse functions on N, chalcogens and halogens. Every structure, vibration and energy here is from DFT or beyond. ", "energies": "Final energies are single points by PySCF, in the def2-TZVPD basis with density fitting, in SMD's continuum of water at 25 °C, with SMD18's radii for Br and I and at least 2 Å for each metal. Elements past Kr have def2's scalar-relativistic core potentials, and there is no other relativity, no spin–orbit coupling and no counterpoise correction. The second continuum is C-PCM, with 1.2 times the van der Waals radii (1.32 Å for H, and at least 2.4 Å for metals) and no surface tensions. The values in a vacuum are on the same structures. There most ions with two or more negative charges don't bind their last electrons, which only the basis holds in. CCSD(T) is a composite estimate of its basis limit in a vacuum, with ωB97M-V's solvation energy added: Hartree–Fock in quadruple zeta, MP2's correlation extrapolated from triple and quadruple zeta (both by PySCF), and Psi4's DLPNO-CCSD(T) less its local MP2 in triple zeta, with its normal cut-offs, but for a tight one on pairs and looser ones on triples. The bases are jun-cc-pV(n+d)Z for H, B to F and Al to Cl, cc-pwCVnZ for the d block, and aug-cc-pwCVnZ less its highest diffuse shell for the heavier p block, with core potentials from Cu on. The d block's outer cores and the heavier p block's d shells are correlated, and other cores are frozen. On 14 small reactions of ours, the local approximation was 0.014 eV (0.6% of their mean size) from canonical CCSD(T) on average, and at most 0.04 eV (3%), and bound every complex a little too weakly.", "charges_and_bond_orders": "Charges, Wiberg's bond orders (both in intrinsic atomic orbitals) and frontier levels are ωB97M-V's in SMD. Atoms are numbered by their lines in that point's own structure, and angles are in degrees.", "free_energies": "A free energy adds to each method's energy the zero-point and thermal terms of a rigid rotor and harmonic oscillator, with Grimme's free-rotor entropy for soft modes, at 1 mol/L. Each state is the lowest arrangement that was found for it, with no symmetry number or entropy of conformers, so values are for one bond. Changes of conformer and of hydrogen bonds, the moves of protons away from an intermediate's centre or within the reactants' and products' complexes, and a metal's uptake of water are all taken to be fast.", "barriers_and_rates": "The barrier is the largest rise in free energy along the path, from the separate reactants, their complex, or any intermediate that is reached before that rise's top. B3LYP-D4, with estimated thermal terms, judges which minima off the path are so reached. But where such a minimum seemed deep enough to raise the barrier, and its way in lay within about 30 kJ/mol of that top, ωB97M-V at 25 °C settles it for all methods. Every method's barrier is along the path that is lowest by ωB97M-V, which needn't be its own lowest. Rates are Eyring's, with no tunnelling or recrossing. The continuum is that of pure water at 25 °C at every temperature, which is a rough stand-in for a hot or concentrated bath, and its own entropy is counted in the energy. Bringing molecules together costs a gas's entropy here, so a barrier from the separate reactants probably grows too fast with temperature, by roughly 15 kJ/mol in 100 K, and these rates give no reliable activation energy."}, "known_errors": "These calculations missed their check against measurements, in every method. On 31 measured rates of molecules in water, ωB97M-V's barriers are 13 kJ/mol (17%) off on average, which is over a hundredfold in rate. It orders 49 of 53 clearly different pairs of molecules' rates rightly, but its differences are about as far off as the measured ones are large. Against 19 etch rates of Si, Ge and their compounds, each taken as one site's barrier, it's 27 kJ/mol (30%) off, and orders only 16 of 21 clear pairs rightly, so it doesn't predict selectivities. Its 22 activation energies are 30 kJ/mol (51%) too low on average. No molecule tested an oxidation, fluoride's attack on Si, or any bond of Si or Ge but Si–O, and nothing tested HfO₂, ZrO₂, a low-k film or any III–V compound but AlN. For Si–O bonds, ωB97M-V's barriers are 13 kJ/mol (19%) too high on average for four methylsiloxanes with H₃O⁺ and OH⁻, but 30 (30%) too low against six etch rates of silica. In our own tests, three new searches in place of the one, with an earlier and less thorough way of following them up, moved 102 barriers by 4 kJ/mol (6%) on average, 13 of them by over 10, and by at most 26. Converging and vibrating the structures again in a triple-zeta basis on every atom moved 21 smaller cases' barriers by 1.2 kJ/mol (1.4%) on average, and by at most 4. The forces leave out the grid's response. Adding it, on a finer grid, moved 34 structures' free energies by 0.3 kJ/mol on average (0.4% of a typical barrier), and by at most 3.", "separate_reactants": {"about": "The zero of every level is the cluster alone at 1 mol/L, and the etchant together with its waters at 1 mol/L, each in the continuum. That leaves out the coming together of HF₂⁻ and NH₄⁺ from a dilute bath, whose free energy is +11 kJ/mol by ωB97M-V at 1 mol/L, from three waters round each.", "cluster": {"centre": "Si2", "centre's_charge": 1.73, "centre's_neighbours": [{"atoms": "Si2–O6", "group": "O(Si), which leaves", "length_ang": 1.654, "bond_order": 0.71, "charge": -1.01, "hydrogen_bonds_accepted": 0}, {"atoms": "Si2–C1", "group": "CH₃", "length_ang": 1.85, "bond_order": 0.82, "charge": -0.93, "angle_from_the_leaving_atom": 108}, {"atoms": "Si2–C3", "group": "CH₃", "length_ang": 1.85, "bond_order": 0.82, "charge": -0.93, "angle_from_the_leaving_atom": 110}, {"atoms": "Si2–O4", "group": "O(Si)", "length_ang": 1.654, "bond_order": 0.71, "charge": -1.01, "hydrogen_bonds_accepted": 0, "angle_from_the_leaving_atom": 107}], "highest_filled_eV": -10.277, "lowest_empty_eV": 0.916}, "etchant_with_its_waters": {"molecules": "HF₂⁻ + NH₄⁺ + 3 H₂O", "highest_filled_eV": -11.541}}, "mechanism": "associative: the centre takes a new group, and the bond breaks afterwards", "lowest_path_found": [{"point": "the reactants' complex", "molecules": "Si₃C₂H₁₂O₂ + HF₂⁻ + NH₄⁺ + 3 H₂O", "free_energy_at_25_C_kJ_per_mol": {"ωB97M-V": 28.8, "PBE0-D3(BJ)": 25.4, "r²SCAN-D4": 25.9, "LC-ωPBE-D3(BJ)": 28.0, "ωB97M-V in C-PCM": 35.2}, "energy_without_thermal_terms_by_ωB97M-V_kJ_per_mol": -33.5, "centre": "Si2", "centre's_charge": 1.71, "centre's_neighbours": [{"atoms": "Si2–O6", "group": "O(Si), which leaves", "length_ang": 1.666, "bond_order": 0.69, "charge": -1.0, "hydrogen_bonds_accepted": 1}, {"atoms": "Si2–C1", "group": "CH₃", "length_ang": 1.844, "bond_order": 0.84, "charge": -0.92, "angle_from_the_leaving_atom": 109}, {"atoms": "Si2–C3", "group": "CH₃", "length_ang": 1.85, "bond_order": 0.83, "charge": -0.93, "angle_from_the_leaving_atom": 109}, {"atoms": "Si2–O4", "group": "O(Si)", "length_ang": 1.661, "bond_order": 0.71, "charge": -1.0, "hydrogen_bonds_accepted": 1, "angle_from_the_leaving_atom": 105}]}, {"point": "saddle 1", "what": "Between the two ends of its descents, Si2–F8 forms and H31 moves from O13 to F9.", "unstable_mode_per_cm": "86i", "that_mode_mostly_changes": ["Si2–F8"], "free_energy_at_25_C_kJ_per_mol": {"ωB97M-V": 77.6, "PBE0-D3(BJ)": 80.8, "r²SCAN-D4": 72.5, "LC-ωPBE-D3(BJ)": 82.9, "ωB97M-V in C-PCM": 78.7}, "energy_without_thermal_terms_by_ωB97M-V_kJ_per_mol": 12.9, "centre": "Si2", "centre's_charge": 1.69, "centre's_neighbours": [{"atoms": "Si2–O6", "group": "O(Si), which leaves", "length_ang": 1.691, "bond_order": 0.67, "charge": -0.99, "hydrogen_bonds_accepted": 1}, {"atoms": "Si2–C1", "group": "CH₃", "length_ang": 1.868, "bond_order": 0.81, "charge": -0.9, "angle_from_the_leaving_atom": 116}, {"atoms": "Si2–C3", "group": "CH₃", "length_ang": 1.867, "bond_order": 0.82, "charge": -0.9, "angle_from_the_leaving_atom": 115}, {"atoms": "Si2–O4", "group": "O(Si)", "length_ang": 1.718, "bond_order": 0.6, "charge": -1.02, "hydrogen_bonds_accepted": 0, "angle_from_the_leaving_atom": 94}, {"atoms": "Si2–F8", "group": "F", "length_ang": 2.195, "bond_order": 0.2, "charge": -0.64, "hydrogen_bonds_accepted": 2, "angle_from_the_leaving_atom": 81}], "other_changing_bonds": [{"atoms": "F9–H31", "length_ang": 1.105, "bond_order": 0.44}, {"atoms": "O13–H31", "length_ang": 1.251, "bond_order": 0.39}]}, {"point": "intermediate 1", "what": "an adduct", "molecules": "Si₃C₂H₁₂O₂F⁻ + HF + NH₄⁺ + 3 H₂O", "free_energy_at_25_C_kJ_per_mol": {"ωB97M-V": 65.1, "PBE0-D3(BJ)": 71.9, "r²SCAN-D4": 64.9, "LC-ωPBE-D3(BJ)": 69.2, "ωB97M-V in C-PCM": 68.8}, "energy_without_thermal_terms_by_ωB97M-V_kJ_per_mol": -3.4, "centre": "Si2", "centre's_charge": 1.67, "centre's_neighbours": [{"atoms": "Si2–O6", "group": "O(Si), which leaves", "length_ang": 1.895, "bond_order": 0.42, "charge": -0.95, "hydrogen_bonds_accepted": 1}, {"atoms": "Si2–C1", "group": "CH₃", "length_ang": 1.87, "bond_order": 0.82, "charge": -0.9, "angle_from_the_leaving_atom": 91}, {"atoms": "Si2–C3", "group": "CH₃", "length_ang": 1.872, "bond_order": 0.81, "charge": -0.9, "angle_from_the_leaving_atom": 92}, {"atoms": "Si2–O4", "group": "O(Si)", "length_ang": 1.703, "bond_order": 0.65, "charge": -0.98, "hydrogen_bonds_accepted": 1, "angle_from_the_leaving_atom": 86}, {"atoms": "Si2–F8", "group": "F", "length_ang": 1.824, "bond_order": 0.4, "charge": -0.63, "hydrogen_bonds_accepted": 1, "angle_from_the_leaving_atom": 173}]}, {"point": "saddle 2", "what": "Between the two ends of its descents, Si2–O6 breaks, H26 moves from F9 to O13 and H36 moves from O13 to O6.", "unstable_mode_per_cm": "649i", "that_mode_mostly_changes": ["O6–H36", "O13–H36"], "free_energy_at_25_C_kJ_per_mol": {"ωB97M-V": 75.4, "PBE0-D3(BJ)": 78.5, "r²SCAN-D4": 69.5, "LC-ωPBE-D3(BJ)": 75.0, "ωB97M-V in C-PCM": 87.2}, "energy_without_thermal_terms_by_ωB97M-V_kJ_per_mol": 19.0, "centre": "Si2", "centre's_charge": 1.68, "centre's_neighbours": [{"atoms": "Si2–O6", "group": "O(Si), which leaves", "length_ang": 1.911, "bond_order": 0.4, "charge": -0.92, "hydrogen_bonds_accepted": 1}, {"atoms": "Si2–C1", "group": "CH₃", "length_ang": 1.87, "bond_order": 0.81, "charge": -0.9, "angle_from_the_leaving_atom": 93}, {"atoms": "Si2–C3", "group": "CH₃", "length_ang": 1.87, "bond_order": 0.81, "charge": -0.9, "angle_from_the_leaving_atom": 90}, {"atoms": "Si2–O4", "group": "O(Si)", "length_ang": 1.677, "bond_order": 0.69, "charge": -0.99, "hydrogen_bonds_accepted": 0, "angle_from_the_leaving_atom": 86}, {"atoms": "Si2–F8", "group": "F", "length_ang": 1.836, "bond_order": 0.39, "charge": -0.6, "hydrogen_bonds_accepted": 2, "angle_from_the_leaving_atom": 174}], "other_changing_bonds": [{"atoms": "O6–H36", "length_ang": 1.209, "bond_order": 0.41}, {"atoms": "F9–H26", "length_ang": 1.336, "bond_order": 0.26}, {"atoms": "O13–H26", "length_ang": 1.07, "bond_order": 0.58}, {"atoms": "O13–H36", "length_ang": 1.205, "bond_order": 0.42}]}, {"point": "the products' complex", "molecules": "Si₂C₂H₉OF + SiH₄O + F⁻ + NH₄⁺ + 3 H₂O", "free_energy_at_25_C_kJ_per_mol": {"ωB97M-V": 32.1, "PBE0-D3(BJ)": 32.7, "r²SCAN-D4": 29.0, "LC-ωPBE-D3(BJ)": 36.0, "ωB97M-V in C-PCM": 42.1}, "energy_without_thermal_terms_by_ωB97M-V_kJ_per_mol": -36.1, "centre": "Si2", "centre's_charge": 1.77, "centre's_neighbours": [{"atoms": "Si2–O6", "group": "OH(Si), which leaves", "length_ang": 3.877, "bond_order": 0, "charge": -0.92, "hydrogen_bonds_accepted": 1}, {"atoms": "Si2–C1", "group": "CH₃", "length_ang": 1.845, "bond_order": 0.83, "charge": -0.93}, {"atoms": "Si2–C3", "group": "CH₃", "length_ang": 1.841, "bond_order": 0.84, "charge": -0.93}, {"atoms": "Si2–O4", "group": "O(Si)", "length_ang": 1.652, "bond_order": 0.72, "charge": -1.0, "hydrogen_bonds_accepted": 1}, {"atoms": "Si2–F9", "group": "F", "length_ang": 1.634, "bond_order": 0.61, "charge": -0.58, "hydrogen_bonds_accepted": 0}]}], "barrier": {"at_25_C_kJ_per_mol": {"ωB97M-V": 77.6, "PBE0-D3(BJ)": 80.8, "r²SCAN-D4": 72.5, "LC-ωPBE-D3(BJ)": 82.9, "ωB97M-V in C-PCM": 87.2}, "range_over_the_methods_kJ_per_mol": 14.7, "that_range_as_percent_of_ωB97M-V's_barrier": 19, "by_ωB97M-V_it_runs": "from the separate reactants to saddle 1", "its_parts_by_ωB97M-V_kJ_per_mol": {"energy_in_a_vacuum": -10.5, "the_continuum": 23.4, "zero_point_energy": 8.7, "thermal_enthalpy": -2.4, "minus_T_times_entropy": 58.5}, "the_same_rise_by_the_structures'_B3LYP-D4_kJ_per_mol": 84.3}, "rates": [{"celsius": 25, "barrier_by_ωB97M-V_kJ_per_mol": 77.6, "log10_of_the_rate_per_second_with_1_mol_per_L_of_etchant_with_its_parts_together": {"ωB97M-V": -0.8, "PBE0-D3(BJ)": -1.4, "r²SCAN-D4": 0.1, "LC-ωPBE-D3(BJ)": -1.7, "ωB97M-V in C-PCM": -2.5}}, {"celsius": 80, "barrier_by_ωB97M-V_kJ_per_mol": 88.7, "log10_of_the_rate_per_second_with_1_mol_per_L_of_etchant_with_its_parts_together": {"ωB97M-V": -0.2, "PBE0-D3(BJ)": -0.7, "r²SCAN-D4": 0.5, "LC-ωPBE-D3(BJ)": -1.0, "ωB97M-V in C-PCM": -1.6}}], "another_path": {"mechanism": "associative: the centre takes a new group, and the bond breaks afterwards", "points": ["the reactants' complex", {"point": "saddle 3", "what": "Between the two ends of its descents, Si2–F8 forms and H30 moves from F9 to O6.", "unstable_mode_per_cm": "71i", "that_mode_mostly_changes": ["Si2–F8"], "free_energy_at_25_C_kJ_per_mol": {"ωB97M-V": 81.1, "PBE0-D3(BJ)": 88.9, "r²SCAN-D4": 82.5, "LC-ωPBE-D3(BJ)": 85.5, "ωB97M-V in C-PCM": 92.3}, "energy_without_thermal_terms_by_ωB97M-V_kJ_per_mol": 17.8, "centre": "Si2", "centre's_charge": 1.69, "centre's_neighbours": [{"atoms": "Si2–O6", "group": "O(Si), which leaves", "length_ang": 1.742, "bond_order": 0.57, "charge": -0.96, "hydrogen_bonds_accepted": 1}, {"atoms": "Si2–C1", "group": "CH₃", "length_ang": 1.854, "bond_order": 0.83, "charge": -0.9, "angle_from_the_leaving_atom": 100}, {"atoms": "Si2–C3", "group": "CH₃", "length_ang": 1.858, "bond_order": 0.83, "charge": -0.9, "angle_from_the_leaving_atom": 102}, {"atoms": "Si2–O4", "group": "O(Si)", "length_ang": 1.65, "bond_order": 0.73, "charge": -0.99, "hydrogen_bonds_accepted": 0, "angle_from_the_leaving_atom": 96}, {"atoms": "Si2–F8", "group": "F", "length_ang": 2.477, "bond_order": 0.12, "charge": -0.67, "hydrogen_bonds_accepted": 2, "angle_from_the_leaving_atom": 174}], "other_changing_bonds": [{"atoms": "O6–H30", "length_ang": 1.447, "bond_order": 0.22}, {"atoms": "F9–H30", "length_ang": 1.001, "bond_order": 0.58}]}, {"point": "intermediate 2", "what": "an adduct", "molecules": "Si₃C₂H₁₃O₂F + F⁻ + NH₄⁺ + 3 H₂O", "free_energy_at_25_C_kJ_per_mol": {"ωB97M-V": 64.2, "PBE0-D3(BJ)": 70.3, "r²SCAN-D4": 65.4, "LC-ωPBE-D3(BJ)": 67.6, "ωB97M-V in C-PCM": 69.5}, "energy_without_thermal_terms_by_ωB97M-V_kJ_per_mol": 1.5, "centre": "Si2", "centre's_charge": 1.7, "centre's_neighbours": [{"atoms": "Si2–O6", "group": "OH(Si), which leaves", "length_ang": 2.048, "bond_order": 0.3, "charge": -0.89, "hydrogen_bonds_accepted": 0}, {"atoms": "Si2–C1", "group": "CH₃", "length_ang": 1.866, "bond_order": 0.82, "charge": -0.9, "angle_from_the_leaving_atom": 87}, {"atoms": "Si2–C3", "group": "CH₃", "length_ang": 1.866, "bond_order": 0.82, "charge": -0.9, "angle_from_the_leaving_atom": 90}, {"atoms": "Si2–O4", "group": "O(Si)", "length_ang": 1.673, "bond_order": 0.69, "charge": -0.99, "hydrogen_bonds_accepted": 0, "angle_from_the_leaving_atom": 82}, {"atoms": "Si2–F8", "group": "F", "length_ang": 1.758, "bond_order": 0.46, "charge": -0.61, "hydrogen_bonds_accepted": 1, "angle_from_the_leaving_atom": 173}]}, {"point": "saddle 4", "what": "Between the two ends of its descents, Si2–O6 breaks.", "unstable_mode_per_cm": "48i", "that_mode_mostly_changes": ["Si2–O6"], "free_energy_at_25_C_kJ_per_mol": {"ωB97M-V": 69.7, "PBE0-D3(BJ)": 75.6, "r²SCAN-D4": 71.7, "LC-ωPBE-D3(BJ)": 72.1, "ωB97M-V in C-PCM": 74.5}, "energy_without_thermal_terms_by_ωB97M-V_kJ_per_mol": 2.9, "centre": "Si2", "centre's_charge": 1.69, "centre's_neighbours": [{"atoms": "Si2–O6", "group": "OH(Si), which leaves", "length_ang": 2.144, "bond_order": 0.26, "charge": -0.9, "hydrogen_bonds_accepted": 0}, {"atoms": "Si2–C1", "group": "CH₃", "length_ang": 1.862, "bond_order": 0.83, "charge": -0.9, "angle_from_the_leaving_atom": 86}, {"atoms": "Si2–C3", "group": "CH₃", "length_ang": 1.861, "bond_order": 0.84, "charge": -0.9, "angle_from_the_leaving_atom": 87}, {"atoms": "Si2–O4", "group": "O(Si)", "length_ang": 1.685, "bond_order": 0.67, "charge": -0.99, "hydrogen_bonds_accepted": 1, "angle_from_the_leaving_atom": 82}, {"atoms": "Si2–F8", "group": "F", "length_ang": 1.737, "bond_order": 0.48, "charge": -0.61, "hydrogen_bonds_accepted": 1, "angle_from_the_leaving_atom": 174}]}, "the products' complex"], "barrier_at_25_C_kJ_per_mol": {"ωB97M-V": 81.1, "PBE0-D3(BJ)": 88.9, "r²SCAN-D4": 82.5, "LC-ωPBE-D3(BJ)": 85.5, "ωB97M-V in C-PCM": 92.3}}, "net_reaction": {"about": "That bond's reaction with the neutral reagent, between separate molecules in the continuum with no explicit water, each at 1 mol/L but for water, which is pure. Against eight measured equilibria, ωB97M-V's net reactions are 28 kJ/mol (109%) too favourable for the four in which HF replaces a borate's OH, and 6 (47%) off on average for the rest. Against the NBS tables (Wagman et al., J. Phys. Chem. Ref. Data 11, Suppl. 2, 1982), ωB97M-V in SMD hydrates a lone HF 14 kJ/mol (43%) too weakly, and a water 4 kJ/mol (16%) too strongly, which by itself makes the side with HF too high.", "smiles": "C[Si](C)(O[SiH3])O[SiH3] + F >> C[Si](C)(F)O[SiH3] + O[SiH3]", "free_energy_at_25_C_kJ_per_mol": {"ωB97M-V": -33.5, "PBE0-D3(BJ)": -30.7, "r²SCAN-D4": -35.9, "LC-ωPBE-D3(BJ)": -29.4, "CCSD(T)": -31.5, "ωB97M-V in C-PCM": -30.3}, "energy_without_thermal_terms_by_ωB97M-V_kJ_per_mol": -27.9}, "starts_in_the_search": 10640, "series": ["Si–OSiH₃, with OSiH₃ or CH₃ on the centre, in which what changes is the number of CH₃ groups on the centre", "Si(OSiH₃)(CH₃)₂–OSiH₃ with each etchant"], "structures_ang": {"the separate cluster": ["C -1.572 1.628 0.412", "Si -0.654 0.031 0.231", "C -1.641 -1.465 0.690", "O -0.152 -0.156 -1.334", "Si 0.835 0.438 -2.504", "O 0.704 0.120 1.170", "Si 2.152 -0.590 1.481", "H -1.893 1.777 1.455", "H -0.937 2.481 0.121", "H -2.470 1.632 -0.228", "H -1.970 -1.404 1.740", "H -1.042 -2.383 0.568", "H -2.537 -1.551 0.054", "H 1.869 1.322 -1.912", "H 0.035 1.211 -3.486", "H 1.493 -0.697 -3.194", "H 2.874 -0.858 0.212", "H 1.954 -1.871 2.204", "H 2.950 0.334 2.321"], "the reactants' complex": ["C -0.007 -1.647 -0.904", "Si -1.338 -0.374 -0.988", "C -2.602 -0.656 -2.308", "O -0.626 1.111 -1.203", "Si -1.002 2.681 -0.828", "O -2.099 -0.286 0.492", "Si -3.622 -0.381 1.134", "F 3.418 -1.197 1.638", "F 1.512 -2.026 2.639", "N 2.305 1.317 1.362", "O -0.081 0.222 2.472", "O 3.545 -1.218 -1.032", "O 2.237 1.176 -1.488", "H 0.695 -1.429 -0.086", "H -0.446 -2.643 -0.731", "H 0.560 -1.680 -1.849", "H -3.354 0.150 -2.318", "H -3.124 -1.615 -2.150", "H -2.120 -0.688 -3.298", "H -0.515 3.000 0.534", "H -2.471 2.875 -0.887", "H -0.331 3.553 -1.817", "H -4.218 -1.704 0.832", "H -3.494 -0.202 2.597", "H -4.479 0.687 0.565", "H 2.400 -1.666 2.175", "H 2.270 1.440 0.326", "H 1.352 1.096 1.728", "H 2.906 0.492 1.562", "H 2.677 2.158 1.812", "H 0.378 -0.639 2.571", "H -0.790 0.055 1.822", "H 3.027 -1.971 -1.356", "H 3.493 -1.279 -0.047", "H 2.665 0.288 -1.419", "H 1.279 1.002 -1.553"], "saddle 1": ["C -2.484 0.275 -0.113", "Si -1.079 -0.282 0.985", "C -0.636 -2.084 1.188", "O -1.722 0.080 2.536", "Si -2.896 -0.154 3.629", "O 0.208 0.804 1.148", "Si 0.415 1.946 2.329", "F -0.115 -0.595 -0.962", "F 1.764 2.506 -2.321", "N 2.544 0.620 -0.417", "O 1.938 -1.869 -1.844", "O 1.438 -0.940 -4.380", "O 0.112 0.951 -2.952", "H -2.192 1.181 -0.667", "H -2.734 -0.496 -0.858", "H -3.388 0.507 0.470", "H 0.459 -2.208 1.170", "H -1.012 -2.487 2.140", "H -1.046 -2.687 0.363", "H -4.237 0.173 3.073", "H -2.929 -1.566 4.098", "H -2.649 0.723 4.803", "H -0.729 2.885 2.401", "H 1.626 2.704 1.924", "H 0.664 1.350 3.662", "H 1.081 -1.534 -1.456", "H 2.436 1.374 -1.124", "H 1.672 0.591 0.157", "H 2.651 -0.289 -0.896", "H 3.358 0.806 0.177", "H 0.977 1.797 -2.633", "H 2.015 -2.797 -1.580", "H 2.256 -0.615 -4.787", "H 1.722 -1.381 -3.542", "H 0.558 0.330 -3.589", "H -0.046 0.378 -2.132"], "intermediate 1": ["C 0.892 1.551 0.639", "Si 0.410 0.768 -0.989", "C 0.545 1.685 -2.616", "O -0.199 -0.823 -0.997", "Si 0.338 -2.214 -1.700", "O -1.392 1.310 -0.768", "Si -2.680 0.543 -1.471", "F 2.066 0.035 -1.211", "F -2.072 2.839 0.909", "N 3.256 -1.217 0.901", "O -2.450 0.820 2.715", "O 1.241 -1.589 2.786", "O -1.187 -1.384 1.610", "H 1.977 1.526 0.813", "H 0.562 2.601 0.669", "H 0.395 1.033 1.473", "H 0.075 2.678 -2.540", "H 0.003 1.130 -3.400", "H 1.586 1.805 -2.948", "H 0.809 -1.973 -3.085", "H 1.425 -2.845 -0.910", "H -0.816 -3.145 -1.735", "H -3.790 1.528 -1.543", "H -3.152 -0.619 -0.680", "H -2.351 0.096 -2.845", "H 2.498 -1.382 1.614", "H 3.657 -2.116 0.612", "H 3.996 -0.640 1.313", "H 2.855 -0.730 0.069", "H -1.727 2.181 0.144", "H -2.364 1.594 2.116", "H -3.404 0.678 2.802", "H 1.268 -2.455 3.220", "H 0.335 -1.528 2.377", "H -1.651 -0.590 1.969", "H -0.955 -1.153 0.687"], "saddle 2": ["C 0.805 -1.141 0.817", "Si 0.380 0.143 -0.476", "C -1.116 1.261 -0.375", "O 1.407 0.337 -1.787", "Si 1.515 -0.156 -3.346", "O 1.453 1.476 0.375", "Si 2.637 2.359 -0.383", "F -0.543 -1.124 -1.432", "F -0.990 0.614 3.393", "N -3.089 -0.196 2.053", "O 0.191 -3.728 -1.841", "O -2.703 -2.050 -0.068", "O 0.865 1.962 2.665", "H -0.089 -1.713 1.107", "H 1.261 -0.716 1.720", "H 1.519 -1.857 0.378", "H -1.227 1.673 0.639", "H -0.959 2.117 -1.052", "H -2.053 0.764 -0.661", "H 2.661 0.566 -3.951", "H 0.286 0.172 -4.111", "H 1.768 -1.615 -3.441", "H 3.798 1.529 -0.778", "H 2.120 3.101 -1.556", "H 3.098 3.348 0.627", "H 0.046 1.353 2.986", "H -2.206 0.113 2.564", "H -3.747 -0.607 2.723", "H -3.534 0.622 1.623", "H -2.882 -0.896 1.304", "H 0.969 -3.699 -2.418", "H -0.036 -2.785 -1.700", "H -1.932 -1.751 -0.597", "H -2.464 -2.937 0.239", "H 1.620 1.745 3.235", "H 1.171 1.717 1.526"], "the products' complex": ["C 2.247 2.135 2.407", "Si 1.369 1.070 1.181", "C 0.604 1.942 -0.248", "O 0.224 0.147 1.933", "Si 0.001 -0.759 3.306", "O 0.471 -2.011 -0.994", "Si 1.392 -3.035 -0.095", "F -2.027 -1.947 -1.023", "F 2.472 0.018 0.593", "N -1.859 -0.123 -2.972", "O -2.375 0.063 0.625", "O -2.831 1.982 -1.270", "O 1.028 -0.327 -3.058", "H 2.695 1.527 3.210", "H 1.541 2.847 2.866", "H 3.049 2.711 1.918", "H -0.137 2.676 0.106", "H 1.374 2.478 -0.825", "H 0.096 1.231 -0.916", "H -0.893 -1.887 2.969", "H -0.631 0.091 4.342", "H 1.304 -1.260 3.800", "H 2.798 -2.862 -0.526", "H 1.286 -2.761 1.360", "H 0.983 -4.449 -0.318", "H -0.546 -2.034 -0.964", "H -2.360 -0.294 -3.848", "H -2.014 -0.911 -2.289", "H -0.836 -0.058 -3.152", "H -2.199 0.754 -2.526", "H -1.494 0.181 1.025", "H -2.270 -0.732 0.037", "H -2.658 1.359 -0.517", "H -2.192 2.701 -1.148", "H 1.454 0.468 -2.706", "H 0.935 -0.931 -2.280"], "saddle 3": ["C -0.490 0.845 -1.276", "Si -0.126 -0.719 -0.350", "C 0.178 -0.665 1.482", "O 0.694 -1.884 -1.183", "Si 2.227 -2.442 -1.387", "O -1.687 -1.488 -0.438", "Si -2.081 -2.933 -1.165", "F 2.195 0.145 -0.342", "F -3.421 -0.213 0.726", "N -2.159 1.727 2.446", "O -0.261 3.304 1.192", "O 2.243 2.263 1.087", "O 2.927 1.300 -2.550", "H -1.405 1.303 -0.866", "H 0.323 1.578 -1.226", "H -0.686 0.603 -2.334", "H 0.490 0.337 1.807", "H 0.980 -1.369 1.753", "H -0.729 -0.950 2.037", "H 2.073 -3.810 -1.949", "H 2.998 -1.646 -2.368", "H 2.966 -2.562 -0.109", "H -1.805 -2.891 -2.619", "H -3.536 -3.112 -0.944", "H -1.348 -4.060 -0.544", "H -1.425 2.295 1.940", "H -2.873 2.354 2.834", "H -1.719 1.209 3.215", "H -2.608 1.054 1.801", "H -2.733 -0.752 0.239", "H -0.512 3.434 0.265", "H 0.650 2.904 1.154", "H 2.236 1.409 0.555", "H 2.550 2.011 1.970", "H 3.233 0.592 -3.135", "H 2.641 0.829 -1.717"], "intermediate 2": ["C 0.305 -1.028 1.691", "Si 0.030 -0.969 -0.154", "C -0.292 0.619 -1.081", "O -0.230 -2.413 -0.956", "Si 0.645 -3.452 -1.877", "O -1.971 -1.163 0.236", "Si -2.879 -2.467 -0.251", "F 1.738 -0.987 -0.569", "F -2.950 0.623 1.485", "N -1.498 2.813 1.363", "O 1.206 2.402 2.037", "O 2.670 3.128 -0.148", "O 3.263 0.938 -1.681", "H 1.352 -0.820 1.959", "H -0.345 -0.308 2.210", "H 0.046 -2.030 2.069", "H -1.327 0.977 -1.009", "H -0.053 0.463 -2.146", "H 0.382 1.407 -0.710", "H 1.200 -2.777 -3.076", "H 1.757 -4.059 -1.105", "H -0.278 -4.527 -2.315", "H -4.251 -2.217 0.266", "H -2.388 -3.735 0.333", "H -2.955 -2.576 -1.725", "H -2.078 1.923 1.422", "H -1.545 3.186 0.409", "H -0.496 2.624 1.606", "H -1.875 3.516 2.006", "H -2.427 -0.367 0.801", "H 1.387 1.469 2.222", "H 1.770 2.626 1.253", "H 2.910 2.354 -0.719", "H 3.514 3.547 0.079", "H 2.965 1.060 -2.596", "H 2.695 0.220 -1.324"], "saddle 4": ["C 0.183 -2.922 -1.335", "Si 0.528 -1.223 -0.655", "C 1.449 -0.967 0.942", "O -0.387 0.058 -1.255", "Si -0.528 0.720 -2.765", "O -1.225 -1.495 0.550", "Si -2.749 -1.157 -0.011", "F 1.855 -0.859 -1.715", "F -1.127 -1.796 2.916", "N -0.680 1.998 0.934", "O -1.248 0.750 3.389", "O 2.034 2.733 0.907", "O 3.194 1.493 -1.261", "H 0.025 -3.641 -0.518", "H -0.735 -2.911 -1.944", "H 1.009 -3.276 -1.969", "H 2.516 -0.782 0.757", "H 1.356 -1.864 1.574", "H 1.047 -0.123 1.522", "H -1.822 1.441 -2.797", "H 0.571 1.679 -3.027", "H -0.518 -0.342 -3.798", "H -3.724 -1.917 0.810", "H -2.866 -1.577 -1.426", "H -3.073 0.287 0.097", "H -1.333 2.769 0.768", "H 0.304 2.356 0.949", "H -0.755 1.313 0.165", "H -0.904 1.534 1.849", "H -1.141 -1.663 1.615", "H -1.181 -0.240 3.265", "H -0.571 0.971 4.046", "H 2.451 2.305 0.117", "H 2.237 3.677 0.819", "H 3.063 2.027 -2.059", "H 2.747 0.642 -1.456"]}, "run_times": ["search by a learned potential (OrbMol-v2) plus a model of solvation (36 atoms): 1,309 s on 32 vCPUs (AMD EPYC).", "convergence of saddles, with the descents to their ends, by B3LYP-D4 in C-PCM water, in PySCF, 5 runs (36 atoms): 903 to 1,413 s each on 16 vCPUs (AMD EPYC, Intel Xeon).", "relaxation of the lowest candidates by B3LYP-D4 in C-PCM water, in PySCF, 5 runs (36 atoms): 123 to 916 s each on 16 vCPUs (AMD EPYC, Intel Xeon).", "vibrations by B3LYP-D4 in C-PCM water, in PySCF, 8 runs (36 atoms): 981 to 1,976 s each on 32 vCPUs (AMD EPYC).", "search by a learned potential (OrbMol-v2) plus a model of solvation, 3 runs (15 to 19 atoms): 131 to 483 s each on 16 vCPUs (AMD EPYC).", "relaxation of the lowest candidates by B3LYP-D4 in C-PCM water, in PySCF (19 atoms): 190 s on 8 vCPUs (Intel Xeon).", "vibrations by B3LYP-D4 in C-PCM water, in PySCF, 3 runs (15 to 19 atoms): 158 to 232 s each on 16 vCPUs (AMD EPYC, Intel Xeon).", "relaxation of the lowest candidates by B3LYP-D4 in C-PCM water, in PySCF, 4 runs (2 to 17 atoms): 12 to 198 s each on 4 vCPUs (AMD EPYC).", "search by a learned potential (OrbMol-v2) plus a model of solvation, 2 runs (2 to 6 atoms): 11 to 18 s each on 4 vCPUs (AMD EPYC).", "vibrations by B3LYP-D4 in C-PCM water, in PySCF, 2 runs (2 to 6 atoms): 7 to 21 s each on 4 vCPUs (AMD EPYC).", "def2-TZVPD single points in PySCF, in four functionals in SMD water, and in ωB97M-V also in C-PCM and a vacuum, 8 runs (36 atoms): 804 to 1,024 s each on 8 vCPUs (AMD EPYC).", "def2-TZVPD single points in PySCF, in four functionals in SMD water, and in ωB97M-V also in C-PCM and a vacuum, 5 runs (2 to 19 atoms): 11 to 334 s each on 4 vCPUs (AMD EPYC)."]}